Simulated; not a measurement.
{"formula": "VMnAs2", "space_group": "Pnnm", "property": "relaxed structure and formation energy", "method": {"name": "r²SCAN", "program": "dft", "known_error": "On magnetic metals in our tests, it missed measured formation enthalpies by 0.08 eV per atom and volumes by 2% on average. Its competing phases and elements may have used any of our builds. Put on one zero, their energies agreed within 0.13 meV per atom in nine of ten, but about one magnetic run in fifty ended in another state."}, "notes": ["A learned potential took the relaxation's first steps, and DFT finished it. No distortion of lower symmetry was looked for, except any that an order of spins or orbitals brings, so the crystal may be unstable against one.", "The hull is built from a list of measured and predicted phases of these elements, in the same method. Most of those were relaxed by a learned potential and then loosely by DFT, which in a few left the potential's cell as it was.", "In our tests the cohesive energies of 22 transition metals missed by 0.4 eV per atom on average, and a compound carries its elements' errors in proportion.", "The states at the Fermi level are averaged over about 0.1 eV.", "The formation energy is relative to bcc V, antiferromagnetic δ-Mn (lower in r²SCAN than its usual form) and black As (not its usual form).", "r²SCAN can give a metal moments that are too large, or that the real one lacks, and can choose the wrong order."], "values": {"formation_energy_eV_per_atom": -0.543, "energy_above_hull_meV_per_atom": 9, "cohesive_energy_eV_per_atom": 3.95, "band_gap_eV": 0.0, "states_at_fermi_level_per_eV_per_atom": 0.44, "unenhanced_sommerfeld_coefficient_mJ_per_K2_per_mol_of_atoms": 1.03, "density_g_per_cm3": 6.25, "volume_Å3_per_atom": 16.98, "magnetic_order": "ferromagnetic", "kind_of_order_is_decided_in_this_method": true, "net_moment_μB_per_formula_unit": 5.51, "dimensions_of_bonding": 3, "is_polar": false, "nearest_neighbours_Å": {"Mn–As": 2.54, "V–As": 2.57}, "neighbours": {"V": "6 As (4 at 2.57 and 2 at 2.58 Å) and 2 Mn at 2.92 Å [VAs₆ octahedron]", "Mn": "6 As (4 at 2.54 and 2 at 2.61 Å) and 2 V at 2.92 Å [MnAs₆ octahedron]", "As": "3 Mn (2 at 2.54 and 1 at 2.61 Å) and 3 V (2 at 2.57 and 1 at 2.58 Å)"}, "shortest_distances_of_other_pairs_Å": {"V–V": 3.56, "Mn–Mn": 3.56}, "lowest_mixture_of_other_formulas": [{"formula": "MnAs", "space_group": "P6_3/mmc", "share_of_atoms": 0.5, "formation_energy_eV_per_atom": -0.446, "structure_is_from": "the Materials Project"}, {"formula": "VAs", "space_group": "Cmcm", "share_of_atoms": 0.5, "formation_energy_eV_per_atom": -0.658, "structure_is_from": "the Materials Project"}], "energy_above_that_mixture_meV_per_atom": 9}, "structure": {"cell": {"a": 5.84, "b": 6.53, "c": 3.563}, "sites": [["V", "2a", 0, 0, 0], ["Mn", "2d", 0, 0.5, 0.5], ["As", "4g", 0.2453, 0.3292, 0]], "relaxed_in": "r²SCAN", "before_relaxation": {"source": "a guess, made by putting other elements into another crystal's structure, and relaxing or resizing it with learned potentials", "space_group": "Pnnm", "cell": {"a": 5.875, "b": 6.475, "c": 3.556}, "sites": [["V", "2a", 0, 0, 0], ["Mn", "2d", 0, 0.5, 0.5], ["As", "4g", 0.2501, 0.3266, 0]]}}, "notes_on_the_results": {"notes": ["Through its 6 As, V shares faces with 2 Mn, edges with 2 V and 4 Mn, and corners with 8 V (V–As–V 133°) and 4 Mn. Through its 6 As, Mn shares faces with 2 V, edges with 4 V and 2 Mn, and corners with 4 V and 8 Mn (Mn–As–Mn 133°).", "Another structure of this formula, one from the Materials Project in space group Pmc2_1, lies 32 meV per atom above the crystal.", "The relaxed crystal is itself among the listed phases, one built by analogy with a form of TcMnAs₂."]}, "run_times": {"relaxation_and_ground_state": ["The learned potential PET-OMat, first guess at the structure, which DFT may not use (8 atoms): 9 s on 4 vCPUs (AMD EPYC).", "r²SCAN single point, 8 runs (spin-polarised): from 12 s (8 atoms, 72 k-points) to 24 s (16 atoms, 32 k-points) on 4 vCPUs (AMD EPYC), summing to 2.7 min.", "r²SCAN single point, 16 runs (spin-polarised): from 9 s (8 atoms, 320 k-points, light settings) to 29 s (16 atoms, 330 k-points) on 16 vCPUs (AMD EPYC), summing to 4.0 min.", "r²SCAN relaxation, 4 runs (spin-polarised, 6 steps): from 14 s (8 atoms, 280 k-points) to 51 s (16 atoms, 160 k-points) on 16 vCPUs (AMD EPYC), summing to 2.0 min.", "r²SCAN single point with band energies (8 atoms, 660 k-points, bands at 282 k-points, spin-polarised): 20 s on 16 vCPUs (AMD EPYC).", "Together these used 1.9 vCPU-hours."]}}